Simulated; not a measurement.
{"formula": "Sr3Sb5", "space_group": "P-1", "property": "band gap", "method": {"name": "HSE06, without phonons or spin–orbit coupling, but for the values that name the coupling", "program": "dft", "known_error": "In our tests HSE06 closed several narrow gaps, of up to 0.3 eV, and an optical one of 0.75 eV. A zero can also be false where the real crystal has a lower symmetry."}, "values": {"band_gap_eV": 0.0, "band_gap_with_spin_orbit_eV": 0.0}, "structure": {"cell": {"a": 6.745, "b": 9.169, "c": 9.228, "alpha": 86.59, "beta": 69.65, "gamma": 81.59}, "sites": [["Sr", "1a", 0, 0, 0], ["Sr", "1f", 0.5, 0, 0.5], ["Sr", "2i", 0.0089, 0.6827, 0.6376], ["Sr", "2i", 0.4751, 0.679, 0.1759], ["Sb", "2i", 0.0509, 0.9234, 0.3455], ["Sb", "2i", 0.0628, 0.3317, 0.7638], ["Sb", "2i", 0.2464, 0.6537, 0.9025], ["Sb", "2i", 0.4384, 0.373, 0.4367], ["Sb", "2i", 0.4613, 0.1124, 0.1488]], "relaxed_in": "r²SCAN+rVV10", "starting_structure": "a calculated one from the Alexandria database"}, "ground_state": {"method": "r²SCAN+rVV10", "program": "dft", "energy_above_hull_meV_per_atom": 76, "band_gap_eV": 0.0, "band_gap_with_spin_orbit_eV": 0.0, "magnetic_order": "none"}, "notes_on_the_results": {"notes": ["When HSE06 is made self-consistent with spin–orbit coupling, there is still no gap."]}, "run_times": {"this_property": ["HSE06 single point with band energies (16 atoms, 30 k-points, bands at 9 k-points): 54 s on 32 vCPUs (Intel Xeon).", "r²SCAN+SOC single point with band energies (16 atoms, 60 k-points, with a search for the band edges over many further k-points): 3.2 min on 16 vCPUs (Intel Xeon).", "HSE06+SOC single point with band energies (16 atoms, 30 k-points, bands at 5 k-points): 16 min on 8 vCPUs (Intel Xeon).", "r²SCAN single point (16 atoms, 24 k-points): 26 s on 4 vCPUs (Intel Xeon).", "r²SCAN single point (16 atoms, 210 k-points): 54 s on 16 vCPUs (Intel Xeon).", "r²SCAN single point with band energies (16 atoms, 96 k-points, bands at 250 k-points): 53 s on 16 vCPUs (Intel Xeon).", "Together these used 3.9 vCPU-hours."]}}